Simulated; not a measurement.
{"material": "amorphous SiO₂/largely crystalline HfO₂ with an oxide layer of 75% Lu and 25% Pm", "family": "dipole layers between amorphous silica and largely crystalline hafnia", "design": {"dopant": "Pm", "codopant": "Lu", "share": 75}, "added_cations_1e14_per_cm2": {"Lu": 5.44, "Pm": 1.81}, "method": "Learned potentials made this structure. NEP89 quenched the two films, and PET-MAD relaxed them, and then, with every mass set to 25 u, melted the middle of the stack at 5000 K, held it at 3200 K for 4.5 ps, cooled it to 1400 K in 9 ps and then to 100 K, and relaxed it. r²SCAN in our DFT code at 500 eV (PAW, Γ point, dipole correction) then relaxed it for up to 12 steps, towards 0.12 eV/Å. Atoms tagged 0 stayed where the potentials put them, and those tagged 2 moved as one body. The undoped stacks' and crystalline oxides' values were calculated beforehand in our DFT code, with the same PAW files. A threshold shift is the vacuum step of a blank, which is the same stack with a layer of HfO₂, less this stack's. The learned potential is poor for open 4f shells, so it melted La in place of Pm, and only the DFT relaxation tells the two apart. There Pm is trivalent, with its 4f electrons held in the core, so their levels are left out of the gap.", "check_against_measurements": "This method missed its check: for six elements, differences between mean shifts were 0.32 V off, where 0.25 was allowed and predicting no change gives 0.44. That supports a large change's direction, and not its size. The other quantities are unchecked. No measured shift was compared for Lu. No measured shift was compared for Pm.", "limits": "There is no silicon channel, gate metal or fixed charge, and the layer was put at the interface by hand. The potentials have no explicit long-range electrostatics. PET-MAD's energies favour large dipoles more than r²SCAN's do, so it probably exaggerates differences between layers. The slab's free faces can set its gap. The melt's height is fixed by an assumed volume for each oxide, which the added thickness mostly repeats.", "note": "This is one small glass. Its step scatters from glass to glass by 0.6 to 1.2 V, depending on the layer, so only the mean of many is a prediction. A state's shares are as our DFT code divides it among the atoms, and another division would give other shares.", "caution": "Some of these results are doubtful; see the notes after them.", "zero_of_the_shifts": "The blank only adds HfO₂ to HfO₂, which should shift nothing, yet its vacuum step lies 0.26 ± 0.05 V from that of the stack with no layer, for an unknown cause. So the zero of these shifts is unsure by about that much, and those from the blank were mostly more negative than the measured ones.", "threshold_shift_of_all_cells_V": {"mean": -0.288, "standard_error": 0.068, "cells": 128, "mean_from_the_stack_with_no_layer": -0.024}, "r2SCAN": {"vacuum_step_hafnia_less_silica_eV": -0.102, "slab_gap_eV": 3.868, "highest_filled_state_shares": {"O": 0.95, "Si": 0.0, "Hf": 0.05, "Lu": 0.0, "Pm": 0.0}, "lowest_empty_state_shares": {"O": 0.65, "Si": 0.28, "Hf": 0.01, "Lu": 0.04, "Pm": 0.03}, "threshold_shift_V": -1.756, "largest_force_left_eV_per_angstrom": 0.374, "dopants": {"Lu": {"effective_coordination_number": 5.35, "oxygen_bond_angstrom": 2.227, "share_of_its_oxygens_on_Si": 0.59, "share_of_its_oxygens_on_Hf": 0.48}, "Pm": {"effective_coordination_number": 5.59, "oxygen_bond_angstrom": 2.407, "share_of_its_oxygens_on_Si": 0.69, "share_of_its_oxygens_on_Hf": 0.46}}, "Si_O_Si_bridges": 38, "oxygens_on_one_Si": 19, "O_O_bonds": 0}, "structure_from_the_learned_potentials": {"cell_angstrom": [10.5, 10.5, 29.0], "elements": "O O Si O Si O O O O O Si Si O O O O O O O Si O O Si O O O O O Si O O O O Si O Si O Si O O Si O O O Si O O O Si O Si Si Si Si Si O O O O O O O O O Si Si Si Si O Si O Si Hf O O O Hf Hf O O O O O O Hf Hf O O O O O O O O O O O O O O O Hf Hf O O Hf Hf O O Hf Hf O O O Hf O O Hf Hf Hf O Hf O O O O O Hf O O Hf Hf O Hf O O O O Hf Hf O O Hf Hf O O Lu O O O O O Pm O Lu Lu Lu Lu Lu Pm O O O O", "tags": "00010011011110000011101100110101000001010110010010111111110011111000000011221221212122212111122122222211211112222122112211212112221121111212111211111111111111111111", "positions_angstrom": [[3.497, 2.172, 6.471], [4.709, 10.22, 8.798], [0.591, 2.062, 8.833], [7.484, 2.618, 9.44], [2.102, 1.363, 6.481], [1.678, 7.81, 5.373], [0.834, 1.944, 10.424], [3.082, 5.293, 12.584], [9.574, 1.588, 8.489], [8.53, 0.62, 10.76], [6.269, 3.642, 9.66], [10.191, 5.254, 11.751], [5.945, 2.117, 13.856], [1.025, 2.388, 5.815], [9.637, 4.157, 6.564], [4.038, 8.484, 6.025], [7.383, 0.137, 8.44], [5.687, 0.768, 6.631], [4.653, 7.311, 11.161], [2.29, 3.257, 15.843], [9.158, 4.067, 11.972], [10.448, 8.305, 9.106], [4.591, 0.894, 9.898], [5.784, 3.827, 11.115], [1.365, 6.654, 7.753], [8.922, 6.267, 8.184], [7.903, 8.126, 9.897], [2.329, 7.727, 10.024], [2.509, 8.99, 6.131], [5.976, 10.17, 15.002], [2.26, 10.498, 5.606], [3.146, 0.77, 10.586], [4.19, 7.248, 8.402], [8.236, 1.189, 9.308], [9.948, 6.637, 5.838], [6.011, 10.142, 7.772], [7.526, 5.428, 6.144], [3.716, 6.887, 9.906], [5.747, 3.474, 6.546], [1.562, 1.092, 12.832], [4.978, 2.168, 7.085], [9.612, 6.422, 10.795], [0.324, 5.844, 13.174], [4.911, 2.234, 8.728], [9.001, 5.64, 6.692], [5.869, 8.539, 12.949], [5.216, 6.1, 6.506], [1.629, 1.094, 8.029], [2.579, 4.615, 11.218], [0.963, 3.523, 8.192], [4.774, 7.259, 12.825], [9.183, 7.279, 9.475], [2.08, 1.673, 11.424], [0.722, 1.023, 14.303], [6.922, 9.267, 14.052], [3.43, 5.276, 9.994], [3.05, 0.149, 17.894], [9.948, 2.042, 14.206], [6.573, 4.87, 8.598], [2.074, 9.091, 7.684], [2.97, 3.05, 11.582], [5.785, 0.774, 10.921], [2.989, 5.508, 18.012], [1.757, 1.734, 15.416], [6.152, 1.334, 15.299], [6.244, 4.941, 6.991], [4.938, 7.596, 7.033], [1.471, 7.997, 8.679], [6.199, 8.6, 7.306], [1.042, 6.544, 6.154], [1.518, 5.007, 5.871], [0.704, 3.779, 6.59], [10.001, 9.297, 19.462], [4.519, 2.835, 19.529], [6.484, 6.712, 21.812], [9.984, 4.189, 21.622], [6.452, 3.991, 19.465], [8.234, 5.596, 22.104], [8.23, 9.475, 23.558], [1.239, 8.081, 19.72], [6.484, 4.187, 21.62], [8.172, 5.312, 19.913], [2.984, 6.711, 21.813], [6.458, 0.054, 18.021], [4.733, 5.597, 22.104], [1.232, 0.349, 22.09], [8.237, 7.036, 23.624], [8.27, 2.79, 19.713], [9.983, 1.468, 21.804], [0.468, 10.012, 14.814], [10.122, 5.391, 18.159], [7.653, 1.611, 15.914], [1.308, 5.396, 19.992], [4.731, 9.476, 23.562], [4.734, 7.036, 23.627], [3.356, 4.04, 14.862], [6.481, 9.44, 21.608], [4.732, 4.222, 23.573], [9.984, 6.714, 21.802], [4.731, 1.781, 23.619], [9.984, 9.442, 21.606], [6.484, 8.186, 23.194], [4.805, 6.67, 18.172], [4.716, 0.096, 19.947], [2.984, 9.437, 21.608], [8.317, 6.585, 18.269], [9.966, 3.909, 19.5], [1.385, 7.186, 15.635], [6.473, 2.59, 18.046], [1.232, 5.597, 22.103], [9.984, 8.184, 23.189], [1.234, 4.223, 23.575], [1.233, 1.78, 23.621], [9.854, 0.113, 17.907], [2.984, 8.185, 23.195], [2.982, 1.463, 21.802], [4.734, 8.101, 19.626], [4.821, 1.327, 18.199], [9.983, 2.93, 23.202], [6.483, 2.929, 23.2], [2.938, 8.008, 17.829], [1.939, 5.775, 14.32], [8.232, 4.222, 23.576], [1.008, 4.282, 15.524], [2.982, 4.187, 21.619], [4.786, 5.337, 19.903], [2.65, 2.979, 17.405], [4.732, 0.347, 22.088], [1.228, 7.035, 23.624], [6.483, 1.464, 21.806], [8.152, 1.379, 18.177], [2.91, 4.052, 19.432], [8.233, 1.78, 23.622], [2.994, 9.31, 19.483], [1.237, 0.094, 19.893], [6.51, 5.322, 17.835], [1.209, 2.854, 19.564], [1.232, 9.475, 23.561], [1.279, 6.665, 18.315], [8.233, 0.35, 22.089], [8.229, 0.1, 19.922], [6.64, 7.787, 17.964], [6.551, 9.169, 19.49], [2.983, 2.929, 23.198], [7.484, 4.27, 14.667], [9.731, 2.73, 17.608], [7.084, 9.544, 11.15], [5.59, 5.985, 13.416], [7.803, 10.176, 13.062], [4.825, 1.55, 16.182], [4.816, 7.05, 16.139], [7.786, 8.146, 14.795], [3.42, 8.827, 15.75], [8.72, 6.27, 16.239], [4.939, 3.94, 13.255], [1.156, 1.343, 18.053], [9.896, 8.146, 15.639], [9.217, 3.62, 15.668], [6.778, 6.142, 15.403], [8.106, 2.206, 12.664], [1.016, 4.713, 10.939], [8.369, 8.069, 19.722], [3.428, 7.549, 13.704], [10.078, 7.957, 17.755]]}, "structure_after_r2SCAN": {"cell_angstrom": [10.5, 10.5, 29.0], "elements": "O O Si O Si O O O O O Si Si O O O O O O O Si O O Si O O O O O Si O O O O Si O Si O Si O O Si O O O Si O O O Si O Si Si Si Si Si O O O O O O O O O Si Si Si Si O Si O Si Hf O O O Hf Hf O O O O O O Hf Hf O O O O O O O O O O O O O O O Hf Hf O O Hf Hf O O Hf Hf O O O Hf O O Hf Hf Hf O Hf O O O O O Hf O O Hf Hf O Hf O O O O Hf Hf O O Hf Hf O O Lu O O O O O Pm O Lu Lu Lu Lu Lu Pm O O O O", "tags": "00010011011110000011101100110101000001010110010010111111110011111000000011221221212122212111122122222211211112222122112211212112221121111212111211111111111111111111", "positions_angstrom": [[3.497, 2.172, 6.471], [4.709, 10.22, 8.798], [0.591, 2.062, 8.833], [7.492, 2.633, 9.371], [2.102, 1.363, 6.481], [1.678, 7.81, 5.373], [0.836, 1.984, 10.421], [3.202, 5.463, 12.451], [9.574, 1.588, 8.489], [8.567, 0.705, 10.779], [6.317, 3.648, 9.643], [10.317, 5.462, 11.965], [6.089, 2.033, 13.428], [1.025, 2.388, 5.815], [9.637, 4.157, 6.564], [4.038, 8.484, 6.025], [7.383, 0.137, 8.44], [5.687, 0.768, 6.631], [4.718, 7.421, 11.021], [2.574, 3.498, 15.55], [9.442, 4.318, 12.7], [10.448, 8.305, 9.106], [4.618, 0.916, 9.866], [5.874, 3.912, 11.101], [1.365, 6.654, 7.753], [8.922, 6.267, 8.184], [7.921, 8.123, 9.883], [2.316, 7.73, 10.025], [2.509, 8.99, 6.131], [5.826, 10.256, 14.821], [2.26, 10.498, 5.606], [3.159, 0.798, 10.492], [4.19, 7.248, 8.402], [8.236, 1.189, 9.308], [9.948, 6.637, 5.838], [6.011, 10.142, 7.772], [7.526, 5.428, 6.144], [3.705, 6.905, 9.88], [5.747, 3.474, 6.546], [1.779, 1.106, 12.733], [4.978, 2.168, 7.085], [9.569, 6.367, 10.826], [0.529, 6.38, 13.179], [4.911, 2.234, 8.728], [9.001, 5.64, 6.692], [5.909, 8.72, 12.778], [5.216, 6.1, 6.506], [1.629, 1.094, 8.029], [2.623, 4.679, 11.192], [0.963, 3.523, 8.192], [4.817, 7.453, 12.662], [9.199, 7.259, 9.492], [2.158, 1.745, 11.328], [0.984, 1.114, 14.182], [6.896, 9.392, 13.959], [3.41, 5.3, 9.906], [3.133, 0.475, 17.375], [10.136, 1.971, 14.085], [6.573, 4.87, 8.598], [2.074, 9.091, 7.684], [3.016, 3.12, 11.443], [5.824, 0.801, 10.852], [3.08, 5.858, 17.502], [1.994, 1.979, 15.189], [6.155, 1.42, 14.945], [6.244, 4.941, 6.991], [4.938, 7.596, 7.033], [1.471, 7.997, 8.679], [6.199, 8.6, 7.306], [1.042, 6.544, 6.154], [1.518, 5.007, 5.871], [0.704, 3.779, 6.59], [10.065, 9.724, 18.962], [4.672, 3.285, 19.143], [6.575, 7.17, 21.311], [10.075, 4.647, 21.122], [6.534, 4.38, 18.973], [8.324, 6.055, 21.604], [8.32, 9.934, 23.057], [1.277, 8.536, 19.151], [6.574, 4.646, 21.12], [8.26, 5.748, 19.429], [3.074, 7.17, 21.313], [6.478, 0.481, 17.554], [4.824, 6.056, 21.603], [1.323, 0.807, 21.589], [8.327, 7.495, 23.124], [8.337, 3.21, 19.183], [10.073, 1.927, 21.303], [0.948, 10.08, 14.71], [10.218, 5.825, 17.721], [7.689, 1.635, 15.433], [1.448, 5.842, 19.501], [4.822, 9.935, 23.061], [4.824, 7.494, 23.127], [3.666, 4.336, 14.688], [6.571, 9.898, 21.108], [4.822, 4.681, 23.073], [10.074, 7.172, 21.302], [4.822, 2.239, 23.118], [10.074, 9.901, 21.106], [6.575, 8.645, 22.694], [4.866, 7.113, 17.766], [4.756, 0.564, 19.46], [3.074, 9.896, 21.107], [8.418, 7.002, 17.84], [10.03, 4.318, 19.008], [1.571, 7.408, 15.546], [6.524, 3.005, 17.508], [1.323, 6.055, 21.602], [10.074, 8.643, 22.689], [1.325, 4.681, 23.074], [1.323, 2.239, 23.12], [9.945, 0.552, 17.432], [3.074, 8.644, 22.694], [3.073, 1.922, 21.302], [4.847, 8.557, 19.206], [4.846, 1.797, 17.761], [10.074, 3.388, 22.702], [6.574, 3.388, 22.7], [3.107, 8.367, 17.463], [2.285, 6.081, 14.197], [8.322, 4.681, 23.076], [1.282, 4.5, 15.21], [3.072, 4.646, 21.118], [4.873, 5.785, 19.415], [2.956, 3.241, 17.11], [4.822, 0.806, 21.588], [1.319, 7.494, 23.124], [6.573, 1.922, 21.306], [8.218, 1.785, 17.618], [3.01, 4.474, 18.984], [8.323, 2.239, 23.122], [3.081, 9.735, 19.024], [1.328, 0.534, 19.41], [6.612, 5.718, 17.355], [1.268, 3.299, 19.047], [1.322, 9.934, 23.06], [1.386, 7.06, 17.796], [8.324, 0.809, 21.588], [8.303, 0.531, 19.402], [6.725, 8.173, 17.512], [6.639, 9.605, 19.005], [3.074, 3.388, 22.698], [7.231, 4.359, 14.395], [9.758, 3.194, 17.037], [7.13, 9.605, 11.087], [5.658, 6.229, 13.256], [7.871, 10.266, 13.026], [4.846, 1.915, 15.704], [4.849, 7.398, 15.726], [7.786, 8.299, 14.685], [3.396, 9.216, 15.432], [8.907, 6.303, 15.664], [5.378, 4.076, 13.263], [1.237, 1.726, 17.599], [10.056, 8.2, 15.11], [9.441, 4.266, 15.139], [6.765, 6.332, 15.182], [8.304, 2.111, 12.794], [1.034, 4.787, 11.092], [8.46, 8.48, 19.258], [3.449, 7.825, 13.458], [10.039, 8.326, 17.207]]}, "notes_on_the_results": {"known_limit": "Where our DFT code holds a lanthanide's 4f shell in the core, it uses pslibrary's PAW files with an added f projector. That projector was set by agreement with VASP, so a repeat in VASP isn't wholly independent. "}, "run_times": ["melt and quench of 2 cells with the learned potential PET-MAD, 64 runs (164 atoms): 2,552 to 5,030 s each on 4 vCPUs (AMD EPYC, Intel Xeon).", "r²SCAN relaxation in our DFT code, 128 runs (164 atoms): 147 to 1,136 s each on 16 vCPUs (AMD EPYC, Intel Xeon).", "HSE06 single point in our DFT code, 4 runs (164 atoms): 464 to 1,301 s each on 16 vCPUs (AMD EPYC, Intel Xeon)."]}